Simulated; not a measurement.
{"formula": "Sc2Se3", "space_group": "Fddd", "property": "pair of antisites", "of": {"defect": "Sc and Se on each other's sites", "ends_as": "another defect, in which an exchanged atom lies far from the site that it was given", "charge": 0}, "method": {"name": "r²SCAN supercell, relaxed in a fixed cell", "program": "dft", "known_error": "It wasn't checked against measurement; in seven tests a larger cell changed it by up to 0.34 eV, and may change it by more where the two atoms aren't neighbours or leave their sites."}, "notes": ["Two nearby atoms of unlike elements, from among Sc and Se, were exchanged in a supercell of 60 atoms that repeats every 10.9 Å, and all atoms were relaxed in the fixed cell.", "Only the neutral defect was calculated, though in a crystal with a gap a charged one may cost less.", "An element's sites are numbered in the order in which the structure lists them."], "structure": {"origin_choice": 2, "cell": {"a": 7.724, "b": 10.88, "c": 23.077}, "sites": [["Sc", "16g", 0.125, 0.125, 0.042], ["Sc", "16g", 0.125, 0.125, 0.3762], ["Se", "16e", 0.3704, 0.125, 0.125], ["Se", "32h", 0.1198, 0.3722, 0.2066]], "relaxed_in": "r²SCAN", "starting_structure": "a calculated one from the Materials Project"}, "values": {"energy_to_exchange_two_nearby_atoms_eV": 6.58}, "ground_state": {"method": "r²SCAN", "program": "dft", "energy_above_hull_meV_per_atom": 0, "magnetic_order": "none"}, "notes_on_the_results": {"notes": ["The cheapest pair that stays exchanged is Sc2–Se1 (4.75 Å), whose exchange takes 6.58 eV.", "The exchanged Se ends 1.6 Å and the exchanged Sc ends 2.8 Å from the site that it was given, so the energy is that of what the swap turns into, and not of a plain pair of antisites. The distances that shorten by 0.4 Å or more, to under 3.6 Å, are 3 Sc–Se from 3.89 to 2.60 Å, 1 Sc–Se from 5.53 to 2.68 Å, 3 Sc–Se from 3.88 to 2.74 Å, 1 Se–Se from 3.94 to 3.18 Å and 2 Se–Se from 3.93 to 3.37 Å. Besides, 2 Se and 1 Sc move by 1.1 to 2.8 Å.", "The crystal's gap in r²SCAN is 0.98 eV, and the swap leaves 2.0 electrons in levels about 0.1 eV under the conduction band. In so small a cell, the swap's energy can lie 0.5 eV from a lone one's.", "A learned potential (PET-OMat) gave DFT its first guesses, and found no other low minimum by pushing the atoms around this pair, leaving aside any in which it goes back. Also relaxed: Sc1–Se2 (4.77 Å) from a pushed guess, 0.41 eV higher; Sc1–Se2 (4.77 Å) from its first guess, 0.53 eV higher; Sc2–Se1 (4.69 Å) from its first guess, 0.59 eV higher; Sc1–Se2 (4.71 Å) from a pushed guess, 0.60 eV higher; Sc2–Se1 (4.69 Å) from a pushed guess, 0.63 eV higher; Sc1–Se2 (4.71 Å) from its first guess, 0.71 eV higher; Sc1–Se2 (4.65 Å) from its first guess, 0.81 eV higher; Sc1–Se1 (4.72 Å), 0.91 eV higher; Sc1–Se2 (4.65 Å) from a pushed guess, 0.93 eV higher. Sc1–Se2 (2.69 Å), Sc2–Se2 (2.69 Å), Sc2–Se1 (2.72 Å), Sc2–Se2 (2.71 Å), Sc1–Se1 (2.69 Å) and Sc1–Se2 (2.73 Å) don't count, since on relaxing one of the two atoms goes back to its own site. Further pairs were relaxed only with that potential, which can't rule out Sc2–Se2 (4.74 Å) and Sc2–Se2 (4.75 Å). The relaxation kept any symmetry that the pair has, which may be all that stops its atoms from going back.", "The remaining notes are on the crystal's structure and ground state.", "At its size, the gap in r²SCAN is typically 20 to 40% too narrow, by our tests, and can be under half the real one."]}, "run_times": {"this_property": ["The learned potential PET-OMat, relaxations of a supercell with an antisite pair, 2 runs (60 atoms): 23 s (6 defect positions) and 1.9 min (8 defect positions) on 16 vCPUs.", "r²SCAN relaxation in a fixed cell, 17 runs (60 atoms, 12 k-points): from 69 s (5 steps) to 5.2 min (23 steps) on 16 vCPUs (AMD EPYC), summing to 47 min.", "r²SCAN single point, 34 runs: from 12 s (20 atoms, 135 k-points) to 6.6 min (60 atoms, 12 k-points, spin-polarised) on 16 vCPUs, summing to 1.7 h.", "r²SCAN single point (20 atoms, 36 k-points): 16 s on 4 vCPUs (AMD EPYC).", "Together these used 41 vCPU-hours.", "Its runs, timed or not, include those on the perfect crystal."]}}